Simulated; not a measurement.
{"formula": "Cr2GaN", "space_group": "P6_3/mmc", "property": "surface energy and work function", "of": {"face": "(0 0 0 1)", "termination": "half a plane of Ga, with Cr at 2.07 Å beneath it as cut"}, "method": {"name": "r²SCAN on a slab", "program": "dft", "known_error": "In our r²SCAN tests on four faces of Fe and Ni, work functions were 0.25 to 1.0 eV too low, and Fe's mean surface energy matched measurement; other magnets' are untested."}, "notes": ["The slab was started in the crystal's magnetic order, and no other was tried at the face.", "The surface stress is rough: in our test on one face of a metal, it went from 0.8 to 1.9 N/m with the mesh and the thickness.", "The moments are sizes, for each element's outermost atoms, however deep those lie. Each is within a sphere whose radius is about 0.4 of its atom's shortest bond, so a change in that bond at the face changes the value by that alone.", "The cut leaves half of one plane on each side, and a face that ends in a whole plane can have very different values.", "The cut breaks 41.8 Cr–Ga (2.63 to 2.67 Å) and 13.9 Ga–Ga (2.84 Å) bonds per nm², for the two new faces together.", "The slab is bare and stoichiometric. A learned potential (PET-OMat) chose its cut and starting positions, from which r²SCAN relaxed it. A reconstruction may have been missed, and no other thickness was tried.", "The remaining notes are on the crystal's structure and ground state.", "r²SCAN can give a metal moments that are too large, or that the real one lacks, and can choose the wrong order."], "caution": "The crystal's structure or ground state is in some doubt; see the notes after the results.", "values": {"surface_energy_J_per_m2": 2.08, "work_function_eV": 4.64, "tensile_surface_stress_averaged_over_directions_N_per_m": 2.2, "outer_atoms_move_out_from_slab_middle_A": {"Ga": 0.04}, "moment_within_spheres_of_topmost_atoms_μB": {"Cr": {"least": 2.43, "greatest": 2.81}}, "their_moment_within_spheres_in_the_crystal_μB": {"Cr": 2.2}}, "structure": {"cell": {"a": 2.881, "c": 12.941}, "sites": [["Cr", "4f", "1/3", "2/3", 0.5898], ["Ga", "2c", "1/3", "2/3", 0.25], ["N", "2a", 0, 0, 0]], "relaxed_in": "r²SCAN", "starting_structure": "a calculated one from the Materials Project", "slab": {"atoms": 32, "thickness_A": 12.9, "surface_cell": {"a": 2.96, "b": 9.69, "gamma": 90.0}}}, "ground_state": {"method": "r²SCAN", "program": "dft", "energy_above_hull_meV_per_atom": 32, "magnetic_order": "antiferromagnetic"}, "notes_on_the_results": {"notes": ["Another cut of this face gives 1.98 J/m², as the mean of its two sides.", "The remaining notes are on the crystal's structure and ground state.", "In its magnetic order, a distortion strains the crystal by up to 3.0% and shifts atoms by up to 0.06 Å, which is averaged out in the structure that is given."]}, "run_times": {"this_property": ["The learned potential PET-OMat, first guess at the structure, which DFT may not use (16 atoms): 8 s on 4 vCPUs (AMD EPYC).", "The learned potential PET-OMat, screening and relaxations of candidate slabs, 4 runs: from 16 s (at most 121 atoms) to 3.4 min (at most 96 atoms, 9 faces) on 16 vCPUs (AMD EPYC), summing to 5.7 min.", "r²SCAN relaxation in a fixed cell, 4 runs (spin-polarised, cell with vacuum): from 51 s (16 atoms, 104 k-points, 7 steps) to 12 min (80 atoms, 21 k-points, 7 steps) on 16 vCPUs (AMD EPYC), summing to 18 min.", "r²SCAN single point, 7 runs (spin-polarised): from 38 s (16 atoms, 1,330 k-points) to 2.9 min (32 atoms, 114 k-points, cell with vacuum) on 16 vCPUs (AMD EPYC), summing to 10 min.", "r²SCAN single point (80 atoms, 50 k-points, spin-polarised, cell with vacuum): 8.1 min on 32 vCPUs (AMD EPYC).", "r²SCAN relaxation in a fixed cell (80 atoms, 21 k-points, spin-polarised, cell with vacuum, 7 steps): 6.0 min on 16 vCPUs (AMD EPYC).", "r²SCAN single point (80 atoms, 50 k-points, spin-polarised, cell with vacuum): 11 min on 16 vCPUs (AMD EPYC).", "Together these used 18 vCPU-hours.", "These runs were for 5 cuts of its faces together."]}}